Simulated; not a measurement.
{"formula": "Ta3Fe2", "space_group": "P4/mmm", "property": "Bader charges", "method": {"name": "r²SCAN, with Bader's analysis of the density", "program": "our DFT code", "known_error": "In our tests on over 100 crystals, our DFT code's and VASP's mean charges of an element differed by 0.01 e in the median, and by about 0.3 e at most, in perchlorates, where our DFT code's match a calculation with all the electrons."}, "notes": ["Sites are numbered by element in the order of the structure's list, and are given only where an element's atoms differ by 0.05 e or more.", "A Bader charge is not an oxidation state: in a salt it's usually smaller, and in an alloy it also counts how the atoms share the space.", "Our own script averages the atoms' charges, and gives any maximum of the density on a bond between two like atoms of a non-metal or metalloid to those atoms.", "Electrons between the atoms, as in an electride, count as an atom's unless the density has a maximum there.", "The values leave out spin–orbit coupling.", "The remaining notes are on the crystal's structure and ground state.", "r²SCAN puts the magnetic metals Cr, Fe and Co too low in energy beside many of their compounds, so one that has been made can seem unstable, most of all where that element is among its competing phases.", "r²SCAN can give a metal moments that are too large, or that the real one lacks, and can choose the wrong order."], "caution": "The crystal's structure or ground state is in some doubt; see the notes after the results.", "values": {"mean_charges_e": {"Ta": 0.54, "Fe": -0.82}, "charges_of_unlike_sites_e": {"Ta1": 0.82, "Ta2": 0.05, "Ta3": 0.81, "Ta4": 0.39}, "mean_basin_volumes_Å3": {"Ta": 15.8, "Fe": 14.2}}, "structure": {"cell": {"a": 3.087, "c": 15.936}, "sites": [["Ta", "1a", 0, 0, 0], ["Ta", "1d", 0.5, 0.5, 0.5], ["Ta", "2g", 0, 0, 0.1906], ["Ta", "2g", 0, 0, 0.3828], ["Fe", "2h", 0.5, 0.5, 0.096], ["Fe", "2h", 0.5, 0.5, 0.2887]], "relaxed_in": "r²SCAN", "starting_structure": "a calculated one from the Alexandria database"}, "ground_state": {"method": "r²SCAN", "program": "our DFT code", "energy_above_hull_meV_per_atom": 54, "magnetic_order": "ferromagnetic", "kind_of_order_is_decided_in_this_method": false}, "notes_on_the_results": {"notes": ["The remaining notes are on the crystal's structure and ground state.", "Learned potentials relaxed some other structures of this formula and put them higher, and DFT didn't calculate them, so one may still be lower.", "The magnetic order is undecided, since the lowest states are too close to rank with confidence."]}, "run_times": {"this_property": ["Our DFT code, r²SCAN single point with Bader charges (10 atoms, 576 k-points, spin-polarised): 1.8 min on 4 vCPUs (AMD EPYC)."]}}